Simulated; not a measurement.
{"formula": "Na3VSiO4(BO3)", "space_group": "P2_1/m", "property": "band gap", "method": {"name": "HSE06, without phonons or spin–orbit coupling", "program": "dft", "known_error": "In our tests on seven magnetic oxides of Ti or V, HSE06's gap was 0.9 to 2.2 eV wider than the measured one."}, "notes": ["Whether the gap is direct is judged in the zone of the magnetic cell, which is twice as large as the crystal's primitive cell and folds its bands.", "Excitations within a partly filled d shell can absorb light far below this gap.", "The remaining notes are on the crystal's structure and ground state.", "r²SCAN+U can choose the wrong magnetic order, or give one to a crystal that really has none.", "A U can give moments to a compound with one d electron that really has none, as it does the metal SrVO₃, and VO₂, whose ions really pair."], "structure": {"cell": {"a": 5.23, "b": 6.535, "c": 8.81, "beta": 91.09}, "sites": [["Na", "2e", 0.2309, 0.25, 0.0849], ["Na", "4f", 0.2545, 0.5049, 0.7458], ["V", "2e", 0.789, 0.25, 0.6614], ["Si", "2e", 0.2803, 0.25, 0.4266], ["B", "2e", 0.734, 0.25, 0.9343], ["O", "2e", 0.1093, 0.25, 0.5804], ["O", "2e", 0.5441, 0.25, 0.8167], ["O", "2e", 0.5804, 0.25, 0.4804], ["O", "2e", 0.6803, 0.25, 0.0814], ["O", "2e", 0.9731, 0.25, 0.8706], ["O", "4f", 0.2113, 0.0522, 0.323]], "relaxed_in": "r²SCAN+U (U = 1 eV on V)", "starting_structure": "a calculated one from the Materials Project"}, "values": {"band_gap_eV": 3.1, "gap_type": "indirect", "least_direct_gap_eV": 3.2, "sizes_of_the_largest_moments_within_atomic_spheres_μB": {"V": 0.78}}, "ground_state": {"method": "r²SCAN+U", "program": "dft", "energy_above_hull_meV_per_atom": 40, "band_gap_eV": 1.43, "magnetic_order": "antiferromagnetic"}, "run_times": {"this_property": ["HSE06 single point with band energies (52 atoms, 12 k-points, bands at 7 k-points, spin-polarised): 1.7 min on 32 vCPUs (Intel Xeon)."]}}